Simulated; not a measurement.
{"formula": "GdVO4", "space_group": "P4/nbm", "property": "phonon spectrum", "method": {"name": "harmonic phonons by finite displacements in r²SCAN", "program": "The DFT code for the forces and phonopy 4.13 for the interpolation, with our own scripts for the force constants and sums", "known_error": "In our tests of r²SCAN on magnetic insulators, mostly with a U, the highest optical frequency at Γ, without any longitudinal shift, was typically 1% from the measured one and at worst 35% (17 crystals), and the entropy, which lacks the spins' part, up to 22% too low (4)."}, "notes": ["The force constants are from frozen waves at 7 distinct wavevectors, on a superlattice that is at least 14 Å across.", "The LO–TO splitting is from Born charges and ε∞ found by perturbation theory with PBEsol+U, on the crystal as relaxed in PBEsol+U, with a U of 2.4 eV on V, so the longitudinal modes and the highest frequency are less sure than the rest.", "The optical frequencies at Γ are without the shift of the longitudinal modes.", "The sums over the modes are given whether or not the crystal survives to each temperature, and leave out anharmonicity, thermal expansion and the spins' part.", "An instability between the calculated wavevectors could be missed, as could a weak one to a uniform strain.", "The Debye temperature is that of a Debye spectrum with the same mean frequency, and can lie far from the usual one, which rests on the sound waves.", "The dispersion's lines are in the reciprocal axes of the conventional cell, and run from Γ up to the wave that doubles the primitive cell. A point with * is interpolated, which is least sure for the lowest branches, and can make a real mode imaginary. At ζ = 0 the longitudinal modes have their shift for that direction.", "The remaining notes are on the crystal's structure and ground state.", "The gap in r²SCAN is typically 20 to 30% too narrow, by our tests.", "r²SCAN can choose the wrong magnetic order, or give one to a crystal that really has none."], "structure": {"origin_choice": 2, "cell": {"a": 5.521, "c": 4.753}, "sites": [["Gd", "2a", 0.25, 0.25, 0], ["V", "2d", 0.75, 0.25, 0.5], ["O", "8m", 0.0815, 0.9185, 0.2641]], "relaxed_in": "r²SCAN", "starting_structure": "a calculated one from the Open Quantum Materials Database"}, "values": {"has_imaginary_modes": false, "highest_frequency_cm-1": 939, "optical_frequencies_at_gamma_cm-1": [104, 124, 124, 160, 160, 167, 167, 181, 182, 182, 226, 278, 304, 304, 311, 315, 327, 359, 398, 398, 406, 406, 457, 462, 499, 689, 689, 724, 743, 780, 780, 814, 818], "highest_longitudinal_frequency_at_gamma_cm-1": 917, "frequencies_at_zone_boundary_cm-1": {"A": [55, 55, 93, 93, 128, 128, 159, 159, 176, 176, 204, 204, 240, 240, 283, 283, 303, 303, 346, 346, 380, 380, 402, 402, 417, 417, 468, 468, 736, 736, 741, 741, 782, 782, 833, 833], "X": [79, 79, 91, 91, 136, 136, 173, 173, 179, 179, 183, 183, 261, 261, 284, 284, 298, 298, 330, 330, 341, 341, 429, 429, 434, 434, 457, 457, 717, 717, 753, 753, 804, 804, 832, 832], "Z": [83, 83, 117, 142, 142, 145, 145, 148, 148, 172, 199, 199, 235, 244, 249, 285, 285, 308, 322, 345, 394, 394, 406, 406, 415, 423, 454, 483, 694, 723, 723, 747, 747, 800, 837, 939], "M": [101, 101, 106, 106, 152, 152, 171, 171, 178, 178, 182, 182, 207, 207, 293, 293, 354, 354, 366, 366, 368, 368, 371, 371, 412, 412, 460, 460, 679, 679, 731, 731, 823, 823, 845, 845], "R": [108, 108, 109, 109, 131, 131, 161, 161, 180, 180, 222, 222, 248, 248, 279, 279, 298, 298, 320, 320, 377, 377, 387, 387, 444, 444, 455, 455, 719, 719, 719, 719, 831, 831, 831, 831]}, "dispersion_cm-1": {"(ζ, 0, 0)": {"ζ = 0": [0, 0, 0, 104, 124, 124, 160, 160, 167, 174, 181, 182, 221, 226, 278, 304, 304, 311, 315, 327, 359, 398, 406, 406, 435, 457, 462, 499, 689, 724, 743, 780, 780, 814, 818, 837], "ζ = 1/4*": [43, 47, 83, 104, 112, 136, 157, 169, 169, 183, 188, 196, 214, 246, 282, 302, 307, 307, 323, 327, 331, 379, 415, 421, 429, 451, 466, 475, 695, 735, 737, 771, 790, 812, 824, 836], "ζ = 1/2": [79, 79, 91, 91, 136, 136, 173, 173, 179, 179, 183, 183, 261, 261, 284, 284, 298, 298, 330, 330, 341, 341, 429, 429, 434, 434, 457, 457, 717, 717, 753, 753, 804, 804, 832, 832]}, "(ζ, ζ, 0)": {"ζ = 0": [0, 0, 0, 104, 124, 124, 160, 160, 167, 174, 181, 182, 221, 226, 278, 304, 304, 311, 315, 327, 359, 398, 406, 406, 435, 457, 462, 499, 689, 724, 743, 780, 780, 814, 818, 837], "ζ = 1/4*": [60, 70, 107, 112, 116, 144, 161, 161, 162, 182, 192, 199, 210, 259, 271, 301, 303, 314, 329, 338, 351, 389, 398, 408, 443, 444, 452, 465, 685, 726, 730, 751, 814, 814, 822, 846], "ζ = 1/2": [101, 101, 106, 106, 152, 152, 171, 171, 178, 178, 182, 182, 207, 207, 293, 293, 354, 354, 366, 366, 368, 368, 371, 371, 412, 412, 460, 460, 679, 679, 731, 731, 823, 823, 845, 845]}, "(0, 0, ζ)": {"ζ = 0": [0, 0, 0, 104, 124, 124, 160, 160, 167, 167, 182, 182, 226, 276, 278, 304, 304, 311, 315, 329, 359, 398, 398, 406, 406, 457, 462, 499, 689, 689, 724, 780, 780, 814, 818, 917], "ζ = 1/4*": [56, 56, 110, 111, 127, 127, 145, 145, 165, 165, 190, 190, 231, 263, 266, 297, 297, 311, 337, 339, 347, 396, 396, 404, 404, 458, 472, 478, 702, 702, 708, 769, 769, 807, 828, 928], "ζ = 1/2": [83, 83, 117, 142, 142, 145, 145, 148, 148, 172, 199, 199, 235, 244, 249, 285, 285, 308, 322, 345, 394, 394, 406, 406, 415, 423, 454, 483, 694, 723, 723, 747, 747, 800, 837, 939]}}, "density_of_states": {"bin_width_cm-1": 50, "percent_of_modes": [0, 7, 9, 14, 7, 8, 11, 7, 9, 6, 0, 0, 0, 1, 9, 2, 8, 1, 0]}, "mean_frequency_cm-1": 377, "mean_frequency_by_element_cm-1": {"Gd": 128, "V": 394, "O": 435}, "debye_temperature_of_the_mean_frequency_K": 723, "widest_gap_cm-1": 180, "branch_groups": [{"branches": 28, "range_cm-1": [0, 499], "kinetic_energy_percent": {"O": 64, "Gd": 21, "V": 14}}, {"branches": 8, "range_cm-1": [679, 939], "kinetic_energy_percent": {"O": 75, "V": 25}}], "zero_point_energy_meV_per_atom": 70.1, "vibrational_free_energy_meV_per_atom": {"50 K": 70, "100 K": 68, "200 K": 59, "298 K": 43, "600 K": -43, "1000 K": -211}, "vibrational_entropy_J_per_K_mol_atoms": {"50 K": 1.2, "100 K": 4.8, "200 K": 12.7, "298 K": 19.4, "600 K": 34.1, "1000 K": 46.2}, "isochoric_heat_capacity_J_per_K_mol_atoms": {"50 K": 2.9, "100 K": 8.0, "200 K": 14.9, "298 K": 18.6, "600 K": 22.8, "1000 K": 24.1}, "isochoric_specific_heat_at_298_K_J_per_g_K": 0.411, "mean_on_site_force_constant_N_per_m": {"Gd": 185, "V": 685, "O": 223}, "rms_displacement_along_one_axis_at_298_K_Å": {"Gd": 0.067, "V": 0.068, "O": 0.084}, "rms_displacement_along_one_axis_at_0_K_Å": {"Gd": 0.031, "V": 0.038, "O": 0.057}, "rms_displacement_by_axis_at_298_K_Å": {"Gd": {"c": 0.07, "perpendicular to c": 0.066}, "V": {"c": 0.056, "perpendicular to c": 0.074}, "O": {"c": 0.084, "perpendicular to c": 0.085}}}, "measured": ["Measured on GdVO4 (zircon type, I41/amd): heat capacity 136.27 J/(mol K) (single crystal, 330 K, Nd-doped).", "Measured on GdVO4 (zircon type, I41/amd): heat capacity 136.27 J/(mol K), or 22.712 J/(K·mol of atoms) (single crystal, 330 K, Nd-doped).", "Measured on GdVO4 (I41/a): highest zone-centre phonon 830 cm⁻¹ (Raman)."], "ground_state": {"method": "r²SCAN", "program": "dft", "energy_above_hull_meV_per_atom": 75, "magnetic_order": "antiferromagnetic"}, "notes_on_the_results": {"notes": ["The zone's boundary is listed only where a wave doubles the cell. The softest mode there has 46% of its kinetic energy on Gd, 34% on V and 20% on O. V moves furthest.", "The forces are those of its calculated antiferromagnetic order at 0 K.", "The remaining notes are on the crystal's structure and ground state.", "The crystal's relaxation began in space group P2/c with 12 atoms in the primitive cell, and ended within 0.03 Å of the higher symmetry of space group P4/nbm.", "The crystal lies 75 meV per atom above another structure of this formula, a measured one (COD 1527824) in space group I4_1/amd."]}, "run_times": {"this_property": ["r²SCAN single point (12 atoms, 128 k-points, spin-polarised): 26 s on 4 vCPUs (Intel Xeon).", "r²SCAN single point, 38 runs (spin-polarised): from 9 s (12 atoms, 128 k-points) to 2.3 min (48 atoms, 32 k-points) on 16 vCPUs, summing to 33 min.", "PBEsol+U single point (12 atoms, 60 k-points, spin-polarised): 12 s on 4 vCPUs (Intel Xeon).", "PBEsol+U relaxation (12 atoms, 60 k-points, spin-polarised, 7 steps): 34 s on 4 vCPUs (Intel Xeon).", "PBEsol+U relaxation (12 atoms, 250 k-points, spin-polarised, 2 steps): 18 s on 16 vCPUs (Intel Xeon).", "PBEsol+U single point with band energies (12 atoms, 250 k-points, bands at 133 k-points, spin-polarised): 33 s on 16 vCPUs (Intel Xeon).", "PBEsol+U single point with band energies (12 atoms, 250 k-points, bands at 15 k-points, spin-polarised): 44 s on 4 vCPUs (Intel Xeon).", "PBEsol+U DFPT permittivity and Born charges with their ground state (12 atoms, 96 k-points, further k-points of its own for the field's response, spin-polarised): 44 s on 16 vCPUs (Intel Xeon).", "phonopy, phonon spectrum and thermal properties from given force constants (12 atoms): 3 s on 4 vCPUs (Intel Xeon).", "phonopy, phonon density of states from given force constants (12 atoms): 2 s on 4 vCPUs (Intel Xeon).", "phonopy, phonon dispersion from given force constants (12 atoms): 1 s on 4 vCPUs (Intel Xeon).", "Together these used 9.2 vCPU-hours."]}}